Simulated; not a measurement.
{"material": "amorphous Fe₇₆B₁₄Nb₁₀", "nominal_atomic_percent": {"B": 14.0, "Fe": 76.0, "Nb": 10.0}, "how_its_cells_were_made": "The learned potential PET-OMat-S 1.0 cooled 4 melts of about 100 atoms (starting temperature 2800 to 3400 K) at 76 to 94 K/ps, with its pressure corrected to DFT's, to 45% of their starting temperature, and then to 300 K in a few ps. VASP, in r²SCAN at one k-point, with collinear spin from a ferromagnetic start, then relaxed each glass's atoms and volume at 0 K. So fast a quench leaves more disorder than a real glass has, and the composition may really crystallise or unmix.", "cell": "Number 4 of 4. One cell's values scatter about the glass's.", "atoms_in_the_cell": {"B": 14, "Fe": 76, "Nb": 10}, "structure": {"method": "A learned potential's quench, relaxed in r²SCAN by VASP.", "cubic_cell_side_angstrom": 10.527, "positions_angstrom": {"B": [[10.22, 6.44, 5.14], [2.65, 3.75, 0.8], [8.54, 9.79, 6.78], [7.27, 6.95, 2.28], [2.14, 10.14, 6.98], [1.09, 8.75, 10.53], [0.37, 4.84, 8.89], [5.28, 5.71, 10.23], [3.53, 6.85, 7.42], [8.85, 7.23, 9.49], [8.11, 3.21, 10.17], [7.53, 2.55, 5.92], [0.58, 3.2, 5.48], [4.37, 8.99, 9.47]], "Fe": [[1.29, 5.17, 5.44], [0.1, 10.15, 6.42], [2.65, 1.71, 0.01], [1.04, 2.61, 1.59], [2.04, 3.35, 3.96], [4.32, 7.52, 0.52], [1.94, 5.56, 7.84], [2.99, 10.42, 8.9], [1.44, 1.34, 5.54], [5.23, 7.21, 8.75], [4.19, 4.84, 8.42], [10.4, 2.47, 3.69], [6.02, 9.37, 0.31], [2.52, 9.81, 4.9], [6.54, 4.74, 8.88], [7.0, 7.08, 10.52], [5.15, 1.23, 0.86], [9.47, 0.99, 1.89], [8.05, 6.45, 5.49], [9.5, 8.49, 5.15], [9.46, 8.25, 7.73], [7.34, 8.45, 3.98], [2.08, 3.62, 9.28], [7.5, 9.05, 8.84], [0.57, 0.39, 0.03], [0.22, 5.02, 3.12], [10.19, 2.66, 9.86], [8.07, 2.38, 3.73], [6.74, 4.21, 4.93], [0.05, 3.48, 7.43], [3.34, 6.37, 5.29], [7.1, 4.74, 0.68], [3.63, 1.62, 4.56], [4.3, 4.09, 4.68], [5.41, 5.9, 1.76], [9.24, 6.96, 3.33], [1.22, 7.13, 3.88], [6.23, 2.53, 9.57], [9.22, 3.61, 1.48], [4.08, 2.26, 8.66], [4.15, 8.87, 7.12], [8.26, 2.55, 8.18], [7.59, 6.7, 7.96], [6.89, 8.46, 6.41], [7.99, 4.47, 6.97], [5.69, 8.38, 2.36], [7.78, 5.01, 2.96], [7.12, 2.47, 1.47], [9.13, 6.55, 1.01], [5.71, 6.37, 4.01], [1.35, 1.46, 8.11], [9.36, 4.39, 5.01], [5.34, 9.77, 4.94], [9.99, 5.94, 7.22], [3.89, 0.78, 6.71], [2.68, 7.84, 9.14], [5.63, 3.68, 2.8], [4.62, 3.74, 0.34], [8.94, 5.03, 9.4], [5.93, 1.79, 4.59], [0.42, 6.99, 9.44], [9.46, 1.81, 6.06], [3.1, 5.68, 10.31], [10.12, 0.13, 4.09], [6.91, 0.26, 2.65], [0.88, 9.42, 8.6], [9.53, 8.98, 10.3], [1.75, 7.21, 1.2], [3.53, 2.44, 2.29], [5.3, 0.24, 9.11], [7.88, 0.08, 4.94], [5.65, 3.15, 6.88], [8.2, 8.9, 1.77], [9.45, 0.38, 8.37], [1.77, 0.7, 2.95], [4.46, 0.1, 2.86]], "Nb": [[6.68, 0.63, 7.18], [7.89, 0.69, 10.35], [3.06, 9.7, 0.84], [1.4, 7.79, 6.58], [0.3, 8.97, 2.28], [5.55, 5.92, 6.53], [3.08, 5.23, 2.58], [3.42, 8.06, 3.24], [2.81, 3.38, 6.63], [0.68, 4.97, 0.6]]}}, "density": {"method": "The volume that VASP's r²SCAN gave after the learned potential's quench.", "known_error": "Against 31 measured amorphous metals it was 3% high on average, and its root-mean-square error in a change was 9%.", "g_per_cm3": 7.58}}